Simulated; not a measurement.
{"formula": "MgWO4", "space_group": "P2/c", "property": "how the gap and the moments change with volume and pressure", "method": {"name": "a calculation under pressure, starting from the crystal as relaxed in r²SCAN+D3", "program": "our DFT code", "run_in": "r²SCAN+D3", "as_run": ["Our DFT code calculated the response to pressure, in r²SCAN+D3."], "in_general": "The crystal is held at 2% less and more volume, or 1% if its gap is narrow, with its shape and atoms relaxed, in the ground state's own method and magnetic order. The gap is that method's own, and not a hybrid's. No slope counts where the two sides differ widely, as when another band edge or spin state takes over. Our DFT code or VASP gives each cell's forces, stress, moments and levels. Our DFT code relaxes the atoms, and our own scripts do so for VASP, whose stress they correct for its cutoff. They also choose the cells and take differences."}, "notes": ["Our DFT code calculated the response to pressure, in r²SCAN+D3."], "values": {"gap's_slope_with_the_logarithm_of_the_volume_in_eV": -1.0, "gap's_slope_with_pressure_in_meV_per_GPa": 6.6, "least_direct_gap's_slope_with_the_logarithm_of_the_volume_in_eV": -1.25, "growth_of_the_moments_for_1%_more_volume_in_%": null, "bulk_modulus_under_hydrostatic_pressure_in_GPa": 153}, "structure": {"cell": {"a": 4.668, "b": 5.666, "c": 4.91, "beta": 90.45}, "sites": [["Mg", "2e", 0, 0.1708, 0.25], ["W", "2f", 0.5, 0.683, 0.25], ["O", "4g", 0.2427, 0.1218, 0.5989], ["O", "4g", 0.283, 0.3928, 0.0637]], "relaxed_in": "r²SCAN+D3", "starting_structure": "a measured one from the Crystallography Open Database"}, "notes_on_the_results": {"notes": ["Under pressure: with 2% less and more volume (steps of 0.02 in ln V), and the shape and atoms relaxed, the pressure changes by +3.22 and −2.92 GPa, which is a bulk modulus of 153 GPa. Each 1% of volume changes a by 0.37%, b by 0.37% and c by 0.26%.", "The r²SCAN+D3 gap changes by +20 meV when squeezed and by −20 meV when stretched, so dE/d ln V is −1.00 eV and dE/dP is 6.6 meV per GPa.", "The least direct gap changes by +25 meV when squeezed and by −25 meV when stretched, so its dE/d ln V is −1.25 eV and its dE/dP is 8.2 meV per GPa."]}, "run_times": {"this_calculation": ["Our DFT code, r²SCAN+D3 relaxation in a fixed cell, 7 runs (12 atoms, 300 k-points): from 11 s (1 step) to 36 s (6 steps) on 16 vCPUs (Intel Xeon), summing to 3.0 min.", "Our DFT code, r²SCAN+D3 single point with band energies, 3 runs (12 atoms, 72 k-points): from 10 s (bands at 76 k-points) to 22 s (bands at 97 k-points) on 4 vCPUs (Intel Xeon), summing to 43 s.", "Together these used 51 vCPU-minutes."]}}